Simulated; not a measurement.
{"formula": "Rb2NpPu2S6", "space_group": "C2/m", "property": "relaxed structure and formation energy", "method": {"name": "r²SCAN+rVV10", "program": "dft", "known_error": "On compounds of Pa to Cm in our tests, with or without rVV10, it missed over 50 measured formation enthalpies by 0.07 to 0.08 eV per atom and 147 volumes by 2.2% on average."}, "notes": ["A learned potential took the relaxation's first steps, and DFT finished it. No distortion of lower symmetry was looked for, except any that an order of spins or orbitals brings, so the crystal may be unstable against one.", "The hull is built from a list of measured and predicted phases of these elements, in the same method. Most of those were relaxed by a learned potential and then loosely by DFT, which in a few left the potential's cell as it was.", "In our tests the cohesive energies of Th to Cm missed by up to 1 eV per atom.", "The density takes Pu's mass number as 244.", "A label such as S1 counts that element's sites, in the structure's order.", "The formation energy is relative to bcc Rb, α-Np, distorted δ-Pu (not its usual form, antiferromagnetic in r²SCAN+rVV10, unlike the real metal) and orthorhombic S₈.", "Our list of phases has no other structure of this formula, so none was compared.", "A partly filled 5f shell has several states in r²SCAN, and a calculation can end in one that is up to 0.1 eV per atom above the lowest, with another gap and another ranking of the magnetic orders.", "The moments on neptunium and plutonium are the spins alone, without the orbital moment, which opposes the spin and is usually as large or larger. The real moments on neptunium and plutonium, and their order, may be quite different, or they may vanish. With five 5f electrons plutonium's real moment is about 1 μB at most, and with six it is zero, so a larger spin here doesn't mean a larger real moment.", "Neptunium and plutonium have no stable isotopes, so this crystal is radioactive.", "r²SCAN+rVV10 can choose the wrong magnetic order, or give one to a crystal that really has none."], "structure": {"cell": {"a": 7.067, "b": 12.298, "c": 8.045, "beta": 107.27}, "sites": [["Rb", "4g", 0, 0.1691, 0], ["Np", "2c", 0, 0, 0.5], ["Pu", "4h", 0, 0.3344, 0.5], ["S", "4i", 0.2601, 0, 0.3105], ["S", "8j", 0.2248, 0.1634, 0.6878]], "relaxed_in": "r²SCAN+rVV10", "before_relaxation": {"source": "a calculated one from the Alexandria database", "space_group": "C2/m", "cell": {"a": 7.041, "b": 12.17, "c": 8.153, "beta": 106.81}, "sites": [["Rb", "4g", 0, 0.1678, 0], ["Np", "2c", 0, 0, 0.5], ["Pu", "4h", 0, 0.334, 0.5], ["S", "4i", 0.2649, 0, 0.317], ["S", "8j", 0.2246, 0.1651, 0.6827]]}}, "values": {"formation_energy_eV_per_atom": -1.928, "energy_above_hull_meV_per_atom": 6, "cohesive_energy_eV_per_atom": 4.88, "band_gap_eV": 0.59, "gap_is_direct": true, "least_direct_gap_eV": 0.59, "density_g_per_cm3": 5.41, "volume_Å3_per_atom": 30.35, "magnetic_order": "antiferromagnetic", "kind_of_order_is_decided_in_this_method": true, "net_moment_μB_per_formula_unit": 0.0, "dimensions_of_bonding": 3, "is_polar": false, "nearest_neighbours_Å": {"Np–S": 2.71, "Pu–S": 2.79, "Rb–S": 3.35}, "neighbours": {"Rb": "6 S (4 at 3.35 and 2 at 3.38 Å)", "Np": "6 S (2 at 2.71 and 4 at 2.72 Å) [NpS₆ octahedron, angles 85 to 95°]", "Pu": "6 S (4 at 2.79 and 2 at 2.80 Å) [PuS₆ octahedron, angles 82 to 96°]", "S1": "1 Np at 2.71 Å, 2 Pu at 2.80 Å and 2 Rb at 3.35 Å", "S2": "1 Np at 2.72 Å, 2 Pu at 2.79 Å and 2 Rb at 3.35 and 3.38 Å"}, "lowest_mixture_of_other_formulas": [{"formula": "Rb3NpPu3S8", "space_group": "R-3m", "share_of_atoms": 0.868, "formation_energy_eV_per_atom": -1.939, "structure_is_from": "Alexandria"}, {"formula": "Np3S5", "space_group": "Pnma", "share_of_atoms": 0.083, "formation_energy_eV_per_atom": -2.07, "structure_is_from": "the Materials Project"}, {"formula": "RbPu2S6", "space_group": "Immm", "share_of_atoms": 0.037, "formation_energy_eV_per_atom": -1.566, "structure_is_by_analogy": true}, {"formula": "Rb2NpS3", "space_group": "C2/m", "share_of_atoms": 0.012, "formation_energy_eV_per_atom": -1.73, "structure_is_from": "Alexandria"}], "energy_above_that_mixture_meV_per_atom": 6}, "notes_on_the_results": {"notes": ["Through its 6 S, Np shares edges with 6 Pu. Through its 6 S, Pu shares edges with 3 Np and 3 Pu. That count leaves out Rb.", "The relaxed crystal is itself among the listed phases, one from Alexandria.", "Its gap is called direct or indirect in the zone of the magnetic cell, which is twice as large as the crystal's primitive cell and folds its bands. r²SCAN puts the filled 5f levels of neptunium and plutonium too high and the empty ones too low, so the real gap may be much wider than r²SCAN's.", "Its bands and formation energy have no values with spin–orbit coupling, since the further runs for that didn't find the crystal's gap again, even without the coupling. In r²SCAN+rVV10 their gaps are 0.41 eV with it and 0.34 eV without it, on their own k-mesh."]}, "run_times": {"relaxation_and_ground_state": ["The learned potential PET-OMat, first guess at the structure, which DFT may not use (11 atoms): 7 s on 4 vCPUs (AMD EPYC).", "r²SCAN+rVV10 single point, 6 runs (11 atoms, spin-polarised): from 92 s (40 k-points, light settings) to 8.6 min (30 k-points) on 4 vCPUs (Intel Xeon), summing to 22 min.", "r²SCAN+rVV10 single point, 14 runs (spin-polarised): from 25 s (22 atoms, 20 k-points, light settings) to 13 min (22 atoms, 18 k-points, light settings) on 16 vCPUs, summing to 55 min.", "r²SCAN+rVV10 relaxation, 3 runs (spin-polarised): from 2.1 min (22 atoms, 30 k-points, 2 steps) to 12 min (11 atoms, 108 k-points, 4 steps) on 16 vCPUs, summing to 16 min.", "r²SCAN+rVV10 relaxation (22 atoms, 30 k-points, spin-polarised, 2 steps): 7.3 min on 32 vCPUs (Intel Xeon).", "r²SCAN+rVV10 relaxation, with its SCF unconverged (11 atoms, 108 k-points, spin-polarised): 2.5 min on 16 vCPUs (Intel Xeon).", "r²SCAN+rVV10 single point with band energies, 3 runs (22 atoms, spin-polarised): from 1.8 min (24 k-points, bands at 10 k-points) to 4.2 min (75 k-points, bands at 79 k-points) on 16 vCPUs, summing to 9.7 min.", "r²SCAN+rVV10+SOC single point with band energies, 2 runs (22 atoms, 24 k-points): 35 min (bands at 10 k-points) and 48 min (with a search for the band edges over many further k-points) on 16 vCPUs.", "Together these used 50 vCPU-hours."]}}